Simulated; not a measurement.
{"title": "Selective deposition: binding and first reactions of aniline on α-cristobalite SiO₂(101) with 4.9 Cl per nm²", "notation": "A star marks what is bound to the surface.", "series": [{"series": "Selective deposition: aniline on each surface", "what_changes": "the surface"}, {"series": "Selective deposition: each inhibitor on α-cristobalite SiO₂(101) with 4.9 Cl per nm²", "what_changes": "the inhibitor"}], "method": {"slab": "The slab was cut from the bulk crystal, with two sheets of tetrahedra. Its lowest layers are held at the bulk's places, and their cut bonds are capped with H. Its top was annealed with the learned potential PET-MAD-S 1.6, and r²SCAN+rVV10 then chose among several forms. For this record DFT relaxed all but the 40 held atoms of the slab's 104 (Si₃₂H₈O₅₆Cl₈), in a periodic cell of 12.86 by 12.86 Å at 99° (1.63 nm²) that is 30 Å high.", "dft": "Plane-wave PAW DFT, with a cutoff of 540 eV (around which the plane waves fade out), the Γ point alone, Gaussian smearing of 0.01 eV and a dipole correction. Each gas is one molecule in a box, at the same cutoff. Structures were converged on r²SCAN+rVV10's own forces, to 0.03 eV/Å unless a doubt says otherwise, by our optimiser, in which a learned potential only chooses the next point. Each energy is then a single point with a search for lower electronic states, magnetic ones included. The values in HSE06-D3(BJ), optB88-vdW, rev-vdW-DF2 and ωB97M-V are such single points on r²SCAN+rVV10's structures, and not those methods' own minima or saddles.", "search_for_poses": "Poses of the whole molecule were proposed by the learned potential PET-MAD-S 1.6.0 and another learned potential, from 240 starts and by brief heating. DFT relaxed 6 of the lowest. The bound state is the lowest that stayed whole, of those and of the reactions' own starts, and a lower one may exist.", "search_for_reactions": "The sorts of reaction were chosen by rule, from the molecule's groups and the face's sites. Each was searched with the potential PET-MAD (PET-MAD-S 1.6, learned from r²SCAN without spin), with D3(BJ) added, from many docked starts at a few sites of each kind and from the lowest poses, by climbing from half-made bonds and by driving them. A second search with a learned potential proposed further paths. DFT followed the likeliest paths of the likeliest sorts, going by their tops and by how firmly their products are held. A product is its own path's, and a lower one may lie at another site. A saddle has a negative curvature in DFT, and was followed down on both sides. No barrier was searched for between the gas, the bound state and a path's own start. A lower path, or another reaction altogether, may exist.", "warnings": "The optimiser's points go through the program's interface for dynamics, which can warn of a trajectory's energy whenever the search jumps to an unrelated structure. A real change of electronic state at a given structure shows against its single point, and is then listed as a doubt.", "states": "All of these are r²SCAN+rVV10's, unless a key names another method. An atom's number is its place in the cell, and a bonded neighbour is any atom within about 1.3 times the sum of the covalent radii, which at a saddle can be a mere contact. Energies count from the surface before the step, with any arriving gas far away. An imaginary wavenumber is from DFT's curvature along a direction that the optimiser's model gave, so its size is a lower limit. A slab's gap and edges are those of the whole thin slab at its k-points, surface states and underside included, so they aren't the material's own. Where a molecule has no bound empty level, its LUMO is a state of its box. The dipole is the whole cell's, and is positive where its positive end is on top. Lists of vibrations hold the other atoms still, and so can give a smaller imaginary one. Positions are those of the molecule and the atoms that hold it, with the vacuum along +z."}, "known_errors": ["This method's transition states missed our check against measurements: r²SCAN+rVV10 put 18 of 19, mostly of small molecules on silicon and metals, lower against the gas than experiments do, and was off by 0.38 eV on average (76% of their mean size, or 3.7 decades in a rate at 250 °C), and rev-vdW-DF2 by 0.30 eV (59%). A second check judged r²SCAN+rVV10's mean errors by pass marks that we fixed beforehand. Its measurements are mostly of small molecules, and its desorptions mostly of weakly bound ones, near 200 K. The 55 free-energy barriers to desorption from metals were 22% off, mostly too high, which passes, but is no better than guessing one value for all (rev-vdW-DF2 was 30% off, mostly too low, and misses). Without Au and Ag r²SCAN+rVV10's error is 32%, which would miss. The 31 on bare oxides and graphite were 18% off, which passes (rev-vdW-DF2 was 29% off, and misses). The 20 prefactors of desorption were 1.5 decades off, mostly too high, which only just passes, but is no better than guessing one value for all. The 16 free-energy barriers to a first reaction on metals were 26% off, mostly too low, which misses (rev-vdW-DF2 was 26% off, mostly too low, and misses). The 14 free-energy barriers to a layer's decomposition on metals were 51% off, mostly too high, which misses, and is no better than guessing one value for all (rev-vdW-DF2 was 50% off, and misses). The worst was four times too high, in a perfect layer that left its fragments no free site, and 3 more layers gave no value. The 10 chances that a precursor reacts at a collision were 4.2 decades off, too high in 8, which misses, and is no better than guessing one value for all (rev-vdW-DF2 was 4.0 decades off, too high in 8, and misses). About half of those references are our estimates from the dose that saturates a face, whereas the calculation is for its best site. The 12 chances that H₂ or CH₄ reacts at a collision with a metal were 1.6 decades off, too high in 12, which passes (rev-vdW-DF2 was 1.0 decades off, too high in 10, and passes). The 43 full layers' densities were 27% off, which misses. On metals the outcome was right for 42 of 43 molecules that react on heating, and 18 of 27 that leave whole, which misses. Another 5 of its slowest cases hadn't ended. No rate was checked for a precursor of Mo, Ru or Hf, on a native oxide, or for any precursor on a layer.", "In r²SCAN+rVV10, 39 bound states moved by 0.02 eV on average (1% of the binding), and by 0.2 eV at most. The tops of 34 fastest reactions moved by 0.11 eV (11% of the barrier): four were lower by 0.1 to 0.5 eV, and three were higher, the worst by 0.8 and 1.2 eV. Once a slower reaction's top fell by 0.5 eV, which made it the fastest. Both searches share their potentials and their rules for sites, so they can miss the same path.", "Outside the rates, energies are electronic ones, extrapolated to no smearing, with no zero-point, thermal or entropy terms and no spin–orbit coupling. They hold for this slab and coverage, and the slab's size wasn't varied for this case.", "The face is one ideal slab, without steps, defects or impurities other than any that its description names, and it carries one such molecule in each cell.", "These are calculated steps on ideal slabs, and no forecast of whether or where a film grows, even where the methods agree. A rule that we built on such steps called 22 of 50 published cases of selective deposition rightly (44%), where always saying “no selectivity” gets 25."], "binding": {"value": {"quantity": "adsorption energy, which is negative where it binds. With its sign turned it's the barrier to desorption, if none lies in the way of adsorption", "eV": {"r²SCAN+rVV10": -0.42, "HSE06-D3(BJ)": -0.48, "optB88-vdW": -0.54, "rev-vdW-DF2": -0.38, "ωB97M-V": -0.47}, "agreement": "The slab's 5 methods with dispersion agree on the sign, and span 0.16 eV, or 38% of r²SCAN+rVV10's value."}, "relaxed_poses_above_the_lowest_in_r²SCAN+rVV10_eV": "0.00, 0.00, 0.00, 0.02, 0.03, 0.03. These are the relaxations' own energies, before any search for a lower magnetic state.", "held_by": "no bond or hydrogen bond, going by distances", "shortest_distances_Å": {"its H to the face's Cl": 2.64}, "states": {"the surface alone": {"bonded_neighbours_Å": {"Cl101": "Si81 2.01", "Cl103": "Si83 2.01"}, "bader_charges_e": {"Cl101": -0.78, "Cl103": -0.78}, "gap_eV": {"r²SCAN+rVV10": 6.78, "HSE06-D3(BJ)": 7.74}, "band_edges_from_the_vacuum_eV": {"r²SCAN+rVV10": {"highest_filled": -8.57, "lowest_empty": -1.79}, "HSE06-D3(BJ)": {"highest_filled": -9.26, "lowest_empty": -1.52}}, "dipole_e_Å": -0.64}, "the free molecule": {"bonded_neighbours_Å": {"N105": "H112 1.01, H113 1.01, C106 1.39", "H112": "N105 1.01", "H113": "N105 1.01"}, "bader_charges_e": {"N105": -1.15, "H112": 0.39, "H113": 0.39}, "homo_lumo_gap_eV": {"r²SCAN+rVV10": 4.29, "HSE06-D3(BJ)": 5.05}}, "the bound molecule": {"bonded_neighbours_Å": {"Cl101": "Si81 2.03", "Cl103": "Si83 2.02", "N105": "H113 1.01, H112 1.01, C106 1.39", "H112": "N105 1.01", "H113": "N105 1.01"}, "bader_charges_e": {"Cl101": -0.78, "Cl103": -0.78, "N105": -1.17, "H112": 0.39, "H113": 0.39, "sum over the atoms from the gas": 0.0}, "gap_eV": {"r²SCAN+rVV10": 3.41, "HSE06-D3(BJ)": 4.14}, "dipole_e_Å": -0.66}}, "vibrations": {"method": "r²SCAN+rVV10, harmonic, with imaginary wavenumbers written as negative", "moving_atoms": "C6H7N", "zero_point_energy_less_the_reactants_eV": 0.02, "wavenumbers_per_cm": [3640, 3536, 3184, 3170, 3162, 3151, 3142, 1650, 1638, 1622, 1529, 1500, 1378, 1364, 1305, 1197, 1177, 1138, 1070, 1049, 1015, 988, 970, 885, 836, 828, 767, 710, 634, 632, 539, 511, 418, 401, 356, 235, 72, 62, 50, 44, 34, 24]}, "positions_Å": "Si81 7.30 -0.41 12.81; Si83 11.03 -3.58 12.83; Cl101 7.00 -1.10 14.70; Cl103 10.76 -4.30 14.70; N105 10.52 -0.98 15.57; C106 10.70 0.16 16.35; C107 11.83 0.29 17.16; C108 12.07 1.48 17.84; C109 11.19 2.55 17.74; C110 10.06 2.42 16.94; C111 9.81 1.24 16.25; H112 9.56 -1.17 15.31; H113 10.98 -1.80 15.91; H114 12.53 -0.53 17.24; H115 12.96 1.56 18.46; H116 11.39 3.47 18.27; H117 9.36 3.24 16.86; H118 8.93 1.15 15.62"}, "reactions": [{"sort": "condensation of its N–H with the face's Cl", "equation": "Cl* + aniline → NHPh* + HCl", "reacting_bonds": {"where_the_path's_search_began": "in place of a Cl atom bonded to one Si", "bonds_to_form": ["H113–Cl104", "N105–Si84"], "bonds_to_break": ["Cl104–Si84", "H113–N105"]}, "outcome": "One saddle was found on the path.", "values": [{"quantity": "barrier, from the bound molecule to the highest saddle", "eV": {"r²SCAN+rVV10": 1.07, "HSE06-D3(BJ)": 1.11, "optB88-vdW": 1.1, "rev-vdW-DF2": 1.1, "ωB97M-V": 1.05}, "agreement": "The slab's 5 methods with dispersion span 0.06 eV, or 6% of r²SCAN+rVV10's value."}, {"quantity": "energy of the highest saddle, from the reactants apart", "eV": {"r²SCAN+rVV10": 0.66, "HSE06-D3(BJ)": 0.63, "optB88-vdW": 0.56, "rev-vdW-DF2": 0.72, "ωB97M-V": 0.58}, "agreement": "The slab's 5 methods with dispersion agree on the sign, and span 0.16 eV, or 24% of r²SCAN+rVV10's value."}, {"quantity": "reaction energy with all the products on the surface, from the reactants apart", "eV": {"r²SCAN+rVV10": -0.21, "HSE06-D3(BJ)": -0.26, "optB88-vdW": -0.36, "rev-vdW-DF2": -0.18, "ωB97M-V": -0.27}, "agreement": "The slab's 5 methods with dispersion agree on the sign, and span 0.18 eV, or 86% of r²SCAN+rVV10's value."}, {"quantity": "reaction energy with the by-product in the gas, from the reactants apart", "eV": {"r²SCAN+rVV10": 0.1, "HSE06-D3(BJ)": 0.05, "optB88-vdW": -0.01, "rev-vdW-DF2": 0.1, "ωB97M-V": 0.02}, "agreement": "The slab's 5 methods with dispersion lie on both sides of zero, and span 0.11 eV, or 110% of r²SCAN+rVV10's value."}, {"quantity": "desorption energy of the by-product, which includes the surface's relaxation afterwards, with no barrier searched for", "eV": {"r²SCAN+rVV10": 0.31, "HSE06-D3(BJ)": 0.31, "optB88-vdW": 0.36, "rev-vdW-DF2": 0.28, "ωB97M-V": 0.3}, "agreement": "The slab's 5 methods with dispersion agree on the sign, and span 0.08 eV, or 26% of r²SCAN+rVV10's value."}], "notes": ["Where two minima follow each other on the path, the saddle between them wasn't located. They can differ in conformation or in bonding."], "states": [{"state": "the path's start", "is": "a minimum", "energy_eV": -0.39, "lengths_Å": {"H113–Cl104": 3.68, "N105–Si84": 3.37, "Cl104–Si84": 2.01, "H113–N105": 1.01}, "bonded_neighbours_Å": {"Si84": "O88 1.61, O79 1.62, O60 1.63, Cl104 2.01", "Cl104": "Si84 2.01", "N105": "H112 1.01, H113 1.01, C106 1.40", "H113": "N105 1.01"}, "bader_charges_e": {"Si84": 3.3, "Cl104": -0.78, "N105": -1.15, "H113": 0.39, "sum over the atoms from the gas": 0.0}, "gap_eV": {"r²SCAN+rVV10": 3.46, "HSE06-D3(BJ)": 4.2}, "dipole_e_Å": -0.69}, {"state": "intermediate 1", "is": "a minimum", "energy_eV": -0.29, "lengths_Å": {"H113–Cl104": 3.11, "N105–Si84": 2.34, "Cl104–Si84": 2.05, "H113–N105": 1.02}}, {"state": "the saddle", "is": "a saddle", "energy_eV": 0.66, "lengths_Å": {"H113–Cl104": 1.96, "N105–Si84": 1.85, "Cl104–Si84": 2.72, "H113–N105": 1.05}, "angles_deg": {"Si84–Cl104–H113": 56, "N105–H113–Cl104": 128, "Cl104–Si84–N105": 71, "H113–N105–Si84": 100}, "imaginary_wavenumber_per_cm": 129, "bonded_neighbours_Å": {"Si84": "O88 1.61, O60 1.62, O79 1.65, N105 1.85, Cl104 2.72", "Cl104": "Si84 2.72", "N105": "H112 1.03, H113 1.05, C106 1.47, Si84 1.85", "H113": "N105 1.05"}, "bader_charges_e": {"Si84": 3.29, "Cl104": -0.74, "N105": -1.42, "H113": 0.49}, "gap_eV": {"r²SCAN+rVV10": 4.41, "HSE06-D3(BJ)": 5.35}, "dipole_e_Å": -0.3}, {"state": "the path's end", "is": "a minimum", "energy_eV": -0.21, "lengths_Å": {"H113–Cl104": 1.31, "N105–Si84": 1.72, "Cl104–Si84": 3.93, "H113–N105": 1.94}, "bonded_neighbours_Å": {"Si84": "O88 1.61, O79 1.62, O60 1.62, N105 1.72", "Cl104": "H113 1.31", "N105": "H112 1.01, C106 1.42, Si84 1.72", "H113": "Cl104 1.31"}, "bader_charges_e": {"Si84": 3.33, "Cl104": -0.39, "N105": -1.59, "H113": 0.34}, "gap_eV": {"r²SCAN+rVV10": 4.27, "HSE06-D3(BJ)": 4.99}, "dipole_e_Å": -0.58}, {"state": "the surface after the step", "is": "a minimum", "lengths_Å": {"N105–Si84": 1.69}, "bonded_neighbours_Å": {"Si84": "O88 1.62, O60 1.62, O79 1.62, N105 1.69", "N105": "H112 1.01, C106 1.40, Si84 1.69"}, "bader_charges_e": {"Si84": 3.33, "N105": -1.62}, "gap_eV": {"r²SCAN+rVV10": 3.92, "HSE06-D3(BJ)": 4.65}, "band_edges_from_the_vacuum_eV": {"r²SCAN+rVV10": {"highest_filled": -5.59, "lowest_empty": -1.67}, "HSE06-D3(BJ)": {"highest_filled": -6.03, "lowest_empty": -1.38}}, "dipole_e_Å": -0.52}, {"state": "the leaving gas", "is": "a molecule of HCl", "lengths_Å": {"H113–Cl104": 1.28}, "bonded_neighbours_Å": {"Cl104": "H113 1.28", "H113": "Cl104 1.28"}, "bader_charges_e": {"Cl104": -0.29, "H113": 0.29}, "homo_lumo_gap_eV": {"r²SCAN+rVV10": 7.77, "HSE06-D3(BJ)": 8.29}}], "vibrations_at_its_top": {"method": "r²SCAN+rVV10, harmonic, with imaginary wavenumbers written as negative", "moving_atoms": "C6H7ClNSi", "zero_point_energy_less_the_reactants_eV": 0.05, "wavenumbers_per_cm": [3341, 3202, 3191, 3182, 3171, 3162, 2837, 1642, 1635, 1528, 1504, 1475, 1378, 1370, 1280, 1255, 1208, 1190, 1186, 1114, 1054, 1025, 1012, 984, 928, 848, 836, 818, 757, 721, 707, 678, 628, 562, 545, 474, 419, 410, 350, 223, 188, 129, 119, 107, 62, 54, 39, -110]}, "positions_Å": {"the saddle": "O60 0.09 4.64 12.02; O79 -1.39 6.69 12.38; Si84 -0.05 5.94 12.98; O88 1.05 7.09 12.83; Cl104 1.83 5.06 14.73; N105 -0.86 5.52 14.60; C106 -1.21 6.58 15.55; C107 -2.06 6.24 16.60; C108 -2.38 7.19 17.55; C109 -1.84 8.47 17.46; C110 -0.99 8.79 16.42; C111 -0.67 7.85 15.45; H112 -1.70 4.96 14.41; H113 -0.10 4.93 15.03; H114 -2.46 5.23 16.67; H115 -3.04 6.93 18.37; H116 -2.09 9.22 18.20; H117 -0.57 9.79 16.34; H118 0.01 8.10 14.65", "the surface after the step": "O60 -0.01 4.64 11.84; O79 -1.35 6.85 12.30; Si84 -0.15 5.90 12.85; O88 1.21 6.79 12.84; N105 -0.48 5.32 14.40; C106 -0.87 6.10 15.50; C107 -1.52 5.51 16.59; C108 -1.92 6.28 17.67; C109 -1.68 7.65 17.69; C110 -1.02 8.24 16.62; C111 -0.61 7.48 15.53; H112 -0.64 4.33 14.52; H114 -1.73 4.45 16.57; H115 -2.43 5.81 18.50; H116 -1.99 8.25 18.54; H117 -0.81 9.30 16.62; H118 -0.08 7.95 14.72"}}, {"sort": "scission of its N–H bond", "equation": "aniline → NHPh* + H*, by N–H scission, opening one of the face's Si–O bonds", "reacting_bonds": {"where_the_path's_search_began": "with the molecule's H brought to an O atom bonded to two Si, and its N to a Si atom bonded to one Cl and three O, across the bond between those", "bonds_to_form": ["H112–O77", "N105–Si83"], "bonds_to_break": ["N105–H112", "O77–Si83"]}, "outcome": "One saddle was found on the path.", "values": [{"quantity": "barrier, from the bound molecule to the highest saddle", "eV": {"r²SCAN+rVV10": 1.74, "HSE06-D3(BJ)": 1.77, "optB88-vdW": 1.71, "rev-vdW-DF2": 1.67, "ωB97M-V": 1.76}, "agreement": "The slab's 5 methods with dispersion span 0.10 eV, or 6% of r²SCAN+rVV10's value."}, {"quantity": "energy of the highest saddle, from the reactants apart", "eV": {"r²SCAN+rVV10": 1.32, "HSE06-D3(BJ)": 1.3, "optB88-vdW": 1.17, "rev-vdW-DF2": 1.29, "ωB97M-V": 1.29}, "agreement": "The slab's 5 methods with dispersion agree on the sign, and span 0.15 eV, or 11% of r²SCAN+rVV10's value."}, {"quantity": "reaction energy with all the products on the surface, from the reactants apart", "eV": {"r²SCAN+rVV10": 0.72, "HSE06-D3(BJ)": 0.68, "optB88-vdW": 0.62, "rev-vdW-DF2": 0.76, "ωB97M-V": 0.67}, "agreement": "The slab's 5 methods with dispersion agree on the sign, and span 0.14 eV, or 19% of r²SCAN+rVV10's value."}], "states": [{"state": "the saddle", "is": "a saddle", "energy_eV": 1.32, "lengths_Å": {"H112–O77": 1.41, "N105–Si83": 1.83, "N105–H112": 1.11, "O77–Si83": 2.37}, "angles_deg": {"N105–H112–O77": 138, "Si83–O77–H112": 64, "H112–N105–Si83": 91, "O77–Si83–N105": 67}, "imaginary_wavenumber_per_cm": 276, "bonded_neighbours_Å": {"O77": "Si53 1.57", "Si83": "O87 1.60, O59 1.62, N105 1.83, Cl103 2.07", "N105": "H113 1.02, H112 1.11, C106 1.45, Si83 1.83", "H112": "N105 1.11"}, "bader_charges_e": {"O77": -1.57, "Si83": 3.24, "N105": -1.48, "H112": 0.56, "sum over the atoms from the gas": 0.0}, "gap_eV": {"r²SCAN+rVV10": 5.11, "HSE06-D3(BJ)": 5.92}, "dipole_e_Å": -0.03}, {"state": "the path's end", "is": "a minimum", "energy_eV": 0.72, "lengths_Å": {"H112–O77": 0.99, "N105–Si83": 1.72, "N105–H112": 1.67, "O77–Si83": 3.03}, "bonded_neighbours_Å": {"O77": "H112 0.99, Si53 1.60", "Si83": "O87 1.61, O59 1.63, N105 1.72, Cl103 2.03", "N105": "H113 1.02, C106 1.42, Si83 1.72", "H112": "O77 0.99"}, "bader_charges_e": {"O77": -1.5, "Si83": 3.25, "N105": -1.58, "H112": 0.63, "sum over the atoms from the gas": -0.11}, "gap_eV": {"r²SCAN+rVV10": 4.55, "HSE06-D3(BJ)": 5.27}, "dipole_e_Å": -0.34}]}], "rates": {"about": "Rates are by transition-state theory, from each named method's energies on r²SCAN+rVV10's structures, with a value for each temperature. The spread is the range of the methods' logarithms. rev-vdW-DF2 and optB88-vdW are close kin, so their agreement shows little. Gases are ideal, with their translation, rigid rotation, symmetry number and spin. Calculated vibrations are r²SCAN+rVV10's harmonic ones, of the whole molecule and of the surface's light atoms that it engages. A small imaginary one counts as real, and any under 50 cm⁻¹ is raised to that. Estimated vibrations come from a rule of ours, which turns a gas's rigid motions into soft vibrations and is fitted to calculated ones, so their prefactors are only typical ones. On 919 calculated states, most of them outside that fit, it misses the free energy's thermal part by 12% on average (about 13-fold in a rate at 280 °C), and by far more with bulky ligands, so it's shifted to match a like calculated state where there is one. Every site is taken to cover 0.2 nm², to match the calculated one, to ignore its neighbours and to trap each molecule that strikes it while it's empty. Desorption follows from that by detailed balance. “At once” marks a constant over kT/h, about 10¹³ s⁻¹, where this theory fails and no spread is given. A reaction's rate is how fast an unreacted site is converted for good, if that were its only reaction. A product can fall back until its by-product leaves, or until a further step uses it up, which is assumed to take a second. Only the time that a site spends unreacted is counted, so a rate can exceed that step's. The rate includes the wait for a molecule, so it can't exceed the collisions, and methods that all reach that limit may still differ on the barrier. Tunnelling, other conformers and a weakly bound molecule's free gliding are left out, so the spread isn't the whole error. These are single steps on an ideal face, and not rates of growth.", "celsius": [150, 250, 350, 450], "gas_pressure_Pa": 10, "log10_collisions_with_a_site_per_second": [4.4, 4.4, 4.3, 4.3], "the_whole_molecule": {"vibrations": "calculated", "entropy_of_adsorption_J_per_mol_K_at_250_C_and_1_bar": -155, "desorption": {"log10_rate_constant_per_second": {"r²SCAN+rVV10": [12.6, "at once", "at once", "at once"], "rev-vdW-DF2": ["at once", "at once", "at once", "at once"], "optB88-vdW": [11.1, 12.1, 12.8, "at once"], "HSE06-D3(BJ)": [11.9, 12.8, "at once", "at once"], "ωB97M-V": [12.0, 12.8, "at once", "at once"]}}, "log10_share_of_sites_taken_if_it_did_not_react": {"r²SCAN+rVV10": [-8.2, -8.9, -9.4, -9.8], "rev-vdW-DF2": [-8.6, -9.3, -9.7, -10.0], "optB88-vdW": [-6.7, -7.7, -8.4, -8.9], "HSE06-D3(BJ)": [-7.5, -8.4, -9.0, -9.4], "ωB97M-V": [-7.6, -8.5, -9.0, -9.4], "spread": [1.9, 1.6, 1.3, 1.1]}}, "reactions": [{"equation": "Cl* + aniline → NHPh* + HCl", "vibrations": "calculated", "over_its_transition_state_from_the_bound_molecule": {"log10_prefactor_per_second_at_250_C": 10.9, "arrhenius_activation_energy_eV_at_250_C": {"r²SCAN+rVV10": 1.06, "rev-vdW-DF2": 1.09, "optB88-vdW": 1.09, "HSE06-D3(BJ)": 1.1, "ωB97M-V": 1.03}, "log10_rate_constant_per_second": {"r²SCAN+rVV10": [-1.8, 0.6, 2.3, 3.5], "rev-vdW-DF2": [-2.1, 0.4, 2.1, 3.3], "optB88-vdW": [-2.1, 0.4, 2.1, 3.3], "HSE06-D3(BJ)": [-2.2, 0.3, 2.0, 3.2], "ωB97M-V": [-1.5, 0.9, 2.5, 3.6], "spread": [0.7, 0.6, 0.5, 0.4]}}, "log10_reverse_rate_constant_per_second": {"r²SCAN+rVV10": [0.1, 2.2, 3.7, 4.7], "rev-vdW-DF2": [-0.3, 1.9, 3.4, 4.5], "optB88-vdW": [-0.5, 1.7, 3.3, 4.4], "HSE06-D3(BJ)": [-0.3, 2.0, 3.4, 4.5], "ωB97M-V": [0.2, 2.4, 3.8, 4.8], "spread": [0.7, 0.7, 0.5, 0.4]}, "desorption_of_its_by_product": {"log10_prefactor_per_second_at_250_C": 15.0, "arrhenius_activation_energy_eV_at_250_C": {"r²SCAN+rVV10": 0.23, "optB88-vdW": 0.27, "HSE06-D3(BJ)": 0.23, "ωB97M-V": 0.21}, "log10_rate_constant_per_second": {"r²SCAN+rVV10": [12.2, 12.8, "at once", "at once"], "rev-vdW-DF2": [12.7, "at once", "at once", "at once"], "optB88-vdW": [11.7, 12.4, 12.8, 13.1], "HSE06-D3(BJ)": [12.3, 12.8, "at once", "at once"], "ωB97M-V": [12.5, 13.0, "at once", "at once"], "spread": [1.0, null, null, null]}}, "log10_chance_that_a_colliding_molecule_reacts_before_it_leaves": {"r²SCAN+rVV10": [-14.4, -12.7, -11.5, -10.6], "rev-vdW-DF2": [-15.2, -13.3, -12.0, -11.1], "optB88-vdW": [-13.2, -11.7, -10.7, -9.9], "HSE06-D3(BJ)": [-14.1, -12.5, -11.3, -10.5], "ωB97M-V": [-13.5, -11.9, -10.9, -10.1], "spread": [2.0, 1.6, 1.3, 1.2]}, "log10_rate_per_site_per_second_if_it_were_the_only_reaction": {"r²SCAN+rVV10": [-10.0, -8.3, -7.2, -6.3], "rev-vdW-DF2": [-10.7, -8.9, -7.7, -6.8], "optB88-vdW": [-8.8, -7.3, -6.4, -5.6], "HSE06-D3(BJ)": [-9.7, -8.1, -7.0, -6.2], "ωB97M-V": [-9.0, -7.6, -6.5, -5.8], "spread": [1.9, 1.6, 1.3, 1.2]}}, {"equation": "aniline → NHPh* + H*, by N–H scission, opening one of the face's Si–O bonds", "note": "By r²SCAN+rVV10 at 150 °C its product mostly falls back, so its rate rests on the assumed further step, and would be higher if that is quicker.", "vibrations": "calculated and estimated", "over_its_transition_state_from_the_bound_molecule": {"log10_prefactor_per_second_at_250_C": 10.9, "log10_rate_constant_per_second": {"r²SCAN+rVV10": [-9.7, -5.7, -3.1, -1.2], "rev-vdW-DF2": [-8.9, -5.1, -2.5, -0.7], "optB88-vdW": [-9.3, -5.5, -2.8, -1.0], "HSE06-D3(BJ)": [-10.1, -6.1, -3.4, -1.4], "ωB97M-V": [-9.9, -6.0, -3.3, -1.3], "spread": [1.2, 1.0, 0.9, 0.7]}}, "log10_rate_per_site_per_second_if_it_were_the_only_reaction": {"r²SCAN+rVV10": [-23.3, -21.6, -20.4, -19.6], "rev-vdW-DF2": [-23.8, -22.0, -20.8, -19.9], "optB88-vdW": [-22.1, -20.6, -19.6, -18.9], "HSE06-D3(BJ)": [-22.8, -21.2, -20.1, -19.3], "ωB97M-V": [-22.7, -21.1, -20.0, -19.2], "spread": [1.7, 1.4, 1.2, 1.0]}}]}, "run_times": ["placing of the adsorbate's starts, by geometry alone: 4 s on 4 vCPUs (AMD EPYC).", "relaxations with a learned potential, and not DFT, 2 runs (118 atoms): 2 to 34 s each on one shared H100.", "anneals by molecular dynamics, and relaxations with a learned potential, and not DFT, 3 runs (116 to 118 atoms): 12 to 65 s each on one shared H100.", "search for poses with the learned potential PET-MAD-S 1.6.0 and D3 (118 atoms): 1,217 s on 16 vCPUs (Intel Xeon).", "r²SCAN+rVV10 relaxation, with the learned potential PET-MAD choosing the steps, 11 runs (104 to 118 atoms): 42 to 130 s each on 16 vCPUs (AMD EPYC, Intel Xeon).", "r²SCAN+rVV10 single point, with a search for lower electronic states, 13 runs (104 to 118 atoms): 58 to 332 s each on 16 vCPUs (AMD EPYC, Intel Xeon).", "r²SCAN+rVV10 relaxation of a molecule in the DFT code, with the learned potential PET-MAD choosing the steps, 2 runs (2 to 14 atoms): 25 to 56 s each on 8 vCPUs (AMD EPYC, Intel Xeon).", "r²SCAN+rVV10 single point of a molecule in the DFT code, with a search for lower electronic states, 2 runs (2 to 14 atoms): 29 to 39 s each on 8 vCPUs (AMD EPYC, Intel Xeon).", "search for the step's paths with the learned potential PET-MAD and D3(BJ), 2 runs (118 atoms): 2,740 to 5,006 s each on 16 vCPUs (AMD EPYC, Intel Xeon).", "first guesses at the step's saddles with the learned potential PET-MAD and D3(BJ), 2 runs (118 atoms): 469 to 492 s each on 16 vCPUs (AMD EPYC).", "searches for saddles and their ends with a learned potential, and not DFT, 6 runs (118 atoms): 58 to 303 s each on one shared H100.", "turning groups about their bonds, with no energies, 2 runs: 3 s each on 4 vCPUs (AMD EPYC).", "checks of the proposed structures with the learned potential PET-MAD and D3(BJ), 2 runs (118 atoms): 232 to 279 s each on 8 vCPUs (AMD EPYC, Intel Xeon).", "r²SCAN+rVV10 search for saddles and their ends in the DFT code, with the learned potential PET-MAD choosing the steps, 2 runs (118 atoms): 948 to 2,180 s each on 32 vCPUs (AMD EPYC, Intel Xeon).", "rev-vdW-DF2 single point of a molecule in the DFT code, with a search for lower electronic states, 2 runs (2 to 14 atoms): 19 to 20 s each on 8 vCPUs (AMD EPYC, Intel Xeon).", "optB88-vdW single point of a molecule in the DFT code, with a search for lower electronic states, 2 runs (2 to 14 atoms): 18 to 19 s each on 8 vCPUs (AMD EPYC, Intel Xeon).", "HSE06-D3(BJ) single point of a molecule in the DFT code, with a search for lower electronic states, 2 runs (2 to 14 atoms): 25 to 63 s each on 8 vCPUs (AMD EPYC, Intel Xeon).", "ωB97M-V single point of a molecule in the DFT code, with a search for lower electronic states, 2 runs (2 to 14 atoms): 51 to 59 s each on 8 vCPUs (AMD EPYC, Intel Xeon).", "rev-vdW-DF2 single point, with a search for lower electronic states, 2 runs (104 to 118 atoms): 49 to 72 s each on 16 vCPUs (AMD EPYC, Intel Xeon).", "optB88-vdW single point, with a search for lower electronic states, 2 runs (104 to 118 atoms): 42 to 106 s each on 16 vCPUs (AMD EPYC, Intel Xeon).", "HSE06-D3(BJ) single point, with a search for lower electronic states, 2 runs (104 to 118 atoms): 208 to 526 s each on 16 vCPUs (AMD EPYC, Intel Xeon).", "ωB97M-V single point, with a search for lower electronic states, 2 runs (104 to 118 atoms): 459 to 841 s each on 16 vCPUs (AMD EPYC).", "rev-vdW-DF2 single points on 4 structures in the DFT code, with a search for lower electronic states (118 atoms): 205 s on 16 vCPUs (AMD EPYC).", "optB88-vdW single points on 4 structures in the DFT code, with a search for lower electronic states (118 atoms): 310 s on 16 vCPUs (Intel Xeon).", "HSE06-D3(BJ) single points on 4 structures in the DFT code, with a search for lower electronic states (118 atoms): 904 s on 16 vCPUs (AMD EPYC).", "ωB97M-V single points on 4 structures in the DFT code, with a search for lower electronic states (118 atoms): 2,957 s on 16 vCPUs (AMD EPYC).", "rev-vdW-DF2 single points on 3 structures in the DFT code, with a search for lower electronic states (118 atoms): 143 s on 16 vCPUs (AMD EPYC).", "optB88-vdW single points on 3 structures in the DFT code, with a search for lower electronic states (118 atoms): 349 s on 16 vCPUs (Intel Xeon).", "HSE06-D3(BJ) single points on 3 structures in the DFT code, with a search for lower electronic states (118 atoms): 2,514 s on 16 vCPUs (Intel Xeon).", "ωB97M-V single points on 3 structures in the DFT code, with a search for lower electronic states (118 atoms): 3,391 s on 16 vCPUs (Intel Xeon).", "r²SCAN+rVV10 force constants by finite differences in the DFT code, 7 runs (104 to 118 atoms): 483 to 1,018 s each on 16 vCPUs (AMD EPYC, Intel Xeon).", "r²SCAN+rVV10 force constants by finite differences in the DFT code, 2 runs (2 to 14 atoms): 53 to 373 s each on 8 vCPUs (AMD EPYC, Intel Xeon)."]}